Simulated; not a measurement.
{"material": "amorphous Sc₀.₆Nd₀.₄O₁.₅ on 4H-SiC", "family": "amorphous insulators on GaN and silicon carbide", "design": {"channel": "4H-SiC", "host": "Sc", "guest": "Nd", "share": 0.4, "nitrogen": 0}, "what": "one cell of amorphous Sc₀.₆Nd₀.₄O₁.₅", "formula": "Nd16Sc24O60", "method": "Quenched from the melt with the learned potential PET-MAD, which also gave the vibrations, and relaxed with its cell in r²SCAN (our DFT code). The gap with vibrations is from one snapshot, so its difference from the gap at rest is noisy. A gap is at Γ. It passes over one filled level for every 20 anions, and up to as many empty ones that are spread over fewer than ten atoms. The optical permittivity is from r²SCAN in VASP.", "check_against_measurements": {"summary": "Barriers for holes were compared with 18 photoemission values from three groups, mostly of simple oxides on GaN. A change of insulator within one group's values was 0.63 eV off, against 1.03 eV for predicting no change, but among the metal oxides alone it was hardly better than predicting no change. Barriers for electrons failed the same check (1.6 eV off, no better than no change), and oxynitrides, the interface's own dipole and the other properties are unchecked.", "properties": {"barrier for holes": {"bar": "missed, with an error in a change of 0.63 eV, where 0.5 was allowed and predicting no change gives 1.03", "least_change_taken_as_resolved": "0.65 eV"}}, "failed": {"barrier for electrons": "an error in a change of 1.63 eV, against a bar of 0.50 and 1.60 for predicting no change"}}, "known_limit": "Against 12 measured cases on GaN and SiC, ten of this method's conduction edges were within about 0.8 eV, as often high as low. MgO's was about 3 eV too low, and that of an oxide of Al and Ti 1.5 eV too high. So a change in the barrier for electrons between insulators was no better than predicting none. Where our DFT code holds a lanthanide's 4f shell in the core, it uses pslibrary's PAW files with an added f projector. That projector was set by agreement with VASP, so a repeat in VASP isn't wholly independent.", "caveats": ["The learned potential treated Nd as La. DFT has Nd with its 4f shell in the core, so the edges leave out any 4f levels.", "By our own rule, a cell is partly crystallised if its cations' strongest Bragg peak is over half a perfect crystal's. Glassy ones have 0.15 to 0.4 of it, and some lie between.", "The hybrid's gaps of these glasses can miss those of real films by about 2 eV either way. Silica's is 9.9 eV against a measured 8.9 (Afanas'ev and Stesmans, 2000), and MgO's barriers on GaN are 2.3 eV for holes and 0.1 for electrons, against a measured 1.2 and 2.8 (Supardan and colleagues, 2019)."], "quench_ps": 13.8, "partly_crystallised": false, "density_g_cm3": 4.765, "optical_permittivity_zz": 3.956, "gap_ev": {"r2scan": 3.653, "hse06": 4.639, "dielectric_dependent_pbe0": 5.41, "dielectric_dependent_pbe0_with_vibrations": 5.092}, "cations": {"Nd": {"anions_around": 6.312, "median_bond_angstrom": 2.434}, "Sc": {"anions_around": 5.458, "median_bond_angstrom": 2.084}}, "largest_force_left_ev_angstrom": 0.04, "structure_from_learned_potential": {"lattice_angstrom": [[11.568, 0.0, 0.0], [0.0, 11.568, 0.0], [0.0, 0.0, 11.568]], "sites_fractional": [["O", 0.0823, 0.9022, 0.6538], ["Sc", 0.2059, 0.0226, 0.7312], ["O", 0.208, 0.8863, 0.4171], ["O", 0.1359, 0.181, 0.8208], ["Sc", 0.5232, 0.3826, 0.1903], ["Sc", 0.3097, 0.7929, 0.9571], ["O", 0.6628, 0.2094, 0.981], ["Sc", 0.0447, 0.8396, 0.3086], ["O", 0.4708, 0.845, 0.4649], ["O", 0.5096, 0.5024, 0.504], ["Nd", 0.0431, 0.7948, 0.8309], ["O", 0.831, 0.5355, 0.3611], ["Sc", 0.3981, 0.1988, 0.632], ["O", 0.6604, 0.9567, 0.3938], ["O", 0.4053, 0.2343, 0.4421], ["Nd", 0.7552, 0.8215, 0.0515], ["Nd", 0.802, 0.278, 0.2474], ["Sc", 0.8104, 0.9904, 0.3179], ["O", 0.6483, 0.3396, 0.3641], ["Nd", 0.7033, 0.4117, 0.9617], ["O", 0.1144, 0.9568, 0.2019], ["O", 0.1918, 0.1695, 0.2897], ["Sc", 0.5701, 0.4414, 0.6582], ["Nd", 0.6034, 0.1618, 0.4531], ["O", 0.8784, 0.3173, 0.8792], ["O", 0.371, 0.5485, 0.8017], ["O", 0.7282, 0.4374, 0.5859], ["O", 0.8338, 0.0952, 0.7719], ["O", 0.4375, 0.7676, 0.8412], ["Sc", 0.531, 0.6714, 0.1707], ["Sc", 0.4586, 0.6695, 0.4335], ["O", 0.9884, 0.246, 0.5958], ["Nd", 0.247, 0.5864, 0.1479], ["O", 0.6591, 0.9469, 0.9149], ["O", 0.5333, 0.7028, 0.6134], ["O", 0.7774, 0.0597, 0.1604], ["O", 0.0867, 0.4237, 0.7667], ["O", 0.6936, 0.4137, 0.1522], ["O", 0.0251, 0.212, 0.0507], ["Sc", 0.7971, 0.7014, 0.347], ["Sc", 0.3476, 0.9709, 0.4934], ["Nd", 0.5526, 0.071, 0.0701], ["Nd", 0.0173, 0.4856, 0.441], ["O", 0.1567, 0.4935, 0.3043], ["O", 0.6413, 0.6471, 0.0284], ["O", 0.3433, 0.3497, 0.23], ["Sc", 0.0552, 0.3128, 0.9023], ["O", 0.4029, 0.665, 0.0483], ["Sc", 0.502, 0.6, 0.9149], ["Sc", 0.5265, 0.8881, 0.3067], ["O", 0.2286, 0.1193, 0.5854], ["O", 0.1641, 0.3719, 0.5104], ["O", 0.9005, 0.9114, 0.9373], ["O", 0.8081, 0.1468, 0.3967], ["O", 0.0305, 0.7263, 0.4705], ["O", 0.3084, 0.6496, 0.5169], ["O", 0.8709, 0.8184, 0.2416], ["Sc", 0.9349, 0.8439, 0.5602], ["Nd", 0.1363, 0.3225, 0.1884], ["O", 0.4769, 0.0514, 0.5768], ["O", 0.5913, 0.8616, 0.1496], ["O", 0.3272, 0.9104, 0.0787], ["Nd", 0.0543, 0.1422, 0.4375], ["O", 0.1956, 0.9193, 0.8805], ["O", 0.3207, 0.3324, 0.7081], ["Sc", 0.7864, 0.9341, 0.7871], ["O", 0.3964, 0.0038, 0.3101], ["Nd", 0.8231, 0.2709, 0.6859], ["Sc", 0.1827, 0.7742, 0.5547], ["O", 0.491, 0.4244, 0.0154], ["Sc", 0.2009, 0.5428, 0.8303], ["O", 0.9853, 0.3157, 0.3247], ["O", 0.184, 0.677, 0.7157], ["O", 0.1768, 0.6691, 0.9568], ["Sc", 0.1517, 0.2956, 0.6637], ["O", 0.349, 0.163, 0.0657], ["O", 0.4741, 0.5344, 0.2674], ["Nd", 0.3643, 0.3008, 0.9105], ["O", 0.1924, 0.4077, 0.9805], ["Sc", 0.3666, 0.1797, 0.2709], ["O", 0.6683, 0.9333, 0.6619], ["O", 0.5406, 0.1956, 0.2248], ["O", 0.3721, 0.1052, 0.7905], ["O", 0.1611, 0.7364, 0.226], ["O", 0.3164, 0.8792, 0.6469], ["Sc", 0.3767, 0.6897, 0.6875], ["Nd", 0.1792, 0.0511, 0.0408], ["Sc", 0.6347, 0.8268, 0.5379], ["Nd", 0.4964, 0.9507, 0.7594], ["O", 0.7914, 0.7688, 0.4985], ["Nd", 0.3321, 0.4243, 0.4255], ["O", 0.6254, 0.6958, 0.3448], ["O", 0.6084, 0.5007, 0.8135], ["O", 0.9551, 0.957, 0.4195], ["O", 0.5667, 0.2675, 0.6493], ["Sc", 0.2742, 0.8731, 0.2431], ["Nd", 0.849, 0.1209, 0.9736], ["O", 0.879, 0.8039, 0.7206], ["Sc", 0.673, 0.4883, 0.4302], ["O", 0.4055, 0.7536, 0.2716]]}, "structure_after_r2scan": {"lattice_angstrom": [[11.841, 0.481, -0.219], [0.481, 11.298, -0.531], [-0.219, -0.531, 11.371]], "sites_fractional": [["O", 0.0754, 0.8955, 0.6558], ["Sc", 0.182, 0.0096, 0.7282], ["O", 0.2027, 0.897, 0.4293], ["O", 0.1394, 0.184, 0.8149], ["Sc", 0.5121, 0.3713, 0.2073], ["Sc", 0.301, 0.7799, 0.9419], ["O", 0.7273, 0.2147, 0.0556], ["Sc", 0.0331, 0.8134, 0.2975], ["O", 0.4662, 0.8582, 0.4545], ["O", 0.5192, 0.5148, 0.4936], ["Nd", 0.0497, 0.7776, 0.8233], ["O", 0.8395, 0.5235, 0.3766], ["Sc", 0.4483, 0.2274, 0.7106], ["O", 0.6273, 0.9795, 0.3973], ["O", 0.3867, 0.2652, 0.4209], ["Nd", 0.7598, 0.8533, 0.0662], ["Nd", 0.7964, 0.2351, 0.2597], ["Sc", 0.794, 0.9852, 0.367], ["O", 0.6406, 0.3382, 0.3436], ["Nd", 0.6852, 0.3984, 0.9804], ["O", 0.0992, 0.9461, 0.2259], ["O", 0.1802, 0.1651, 0.2568], ["Sc", 0.5804, 0.4709, 0.6585], ["Nd", 0.5701, 0.1835, 0.4511], ["O", 0.8682, 0.3146, 0.8685], ["O", 0.4177, 0.553, 0.7395], ["O", 0.7377, 0.4381, 0.5811], ["O", 0.8472, 0.078, 0.7479], ["O", 0.4395, 0.7868, 0.842], ["Sc", 0.5425, 0.6371, 0.1618], ["Sc", 0.464, 0.6752, 0.4097], ["O", 0.0035, 0.2712, 0.5745], ["Nd", 0.2611, 0.5669, 0.1181], ["O", 0.6679, 0.9594, 0.9047], ["O", 0.5451, 0.7315, 0.6174], ["O", 0.8069, 0.0313, 0.2054], ["O", 0.0904, 0.4293, 0.779], ["O", 0.639, 0.4771, 0.1627], ["O", 0.0258, 0.2033, 0.0373], ["Sc", 0.8017, 0.6811, 0.3287], ["Sc", 0.341, 0.9894, 0.5054], ["Nd", 0.5579, 0.1017, 0.0418], ["Nd", 0.0038, 0.451, 0.4745], ["O", 0.1323, 0.474, 0.3423], ["O", 0.6471, 0.68, 0.0322], ["O", 0.3194, 0.3532, 0.1911], ["Sc", 0.0425, 0.3283, 0.8979], ["O", 0.4227, 0.6231, 0.0209], ["Sc", 0.5329, 0.6418, 0.8963], ["Sc", 0.5066, 0.9192, 0.2828], ["O", 0.2057, 0.1121, 0.5803], ["O", 0.1951, 0.4324, 0.5811], ["O", 0.9049, 0.9058, 0.933], ["O", 0.7803, 0.1535, 0.4469], ["O", 0.0324, 0.721, 0.4616], ["O", 0.3209, 0.6656, 0.4958], ["O", 0.8816, 0.768, 0.2178], ["Sc", 0.9355, 0.8431, 0.5553], ["Nd", 0.1029, 0.3331, 0.1951], ["O", 0.459, 0.0853, 0.5982], ["O", 0.589, 0.9263, 0.1369], ["O", 0.2895, 0.87, 0.0909], ["Nd", 0.0776, 0.1032, 0.408], ["O", 0.1821, 0.9164, 0.8798], ["O", 0.3141, 0.334, 0.7647], ["Sc", 0.7903, 0.9234, 0.7783], ["O", 0.361, 0.0136, 0.3211], ["Nd", 0.8266, 0.2538, 0.6486], ["Sc", 0.1806, 0.7729, 0.5422], ["O", 0.5063, 0.3263, 0.0269], ["Sc", 0.2355, 0.5156, 0.7514], ["O", 0.9707, 0.285, 0.3288], ["O", 0.206, 0.6845, 0.698], ["O", 0.1947, 0.6503, 0.9306], ["Sc", 0.1585, 0.2826, 0.6657], ["O", 0.3375, 0.1199, 0.0687], ["O", 0.4322, 0.5383, 0.2647], ["Nd", 0.325, 0.2815, 0.9664], ["O", 0.1537, 0.4082, 0.0196], ["Sc", 0.3499, 0.1813, 0.2553], ["O", 0.6684, 0.9373, 0.6545], ["O", 0.5222, 0.1808, 0.2332], ["O", 0.459, 0.1343, 0.8507], ["O", 0.1723, 0.7101, 0.2369], ["O", 0.3166, 0.8988, 0.6564], ["Sc", 0.3895, 0.7069, 0.6687], ["Nd", 0.1647, 0.0342, 0.0692], ["Sc", 0.6305, 0.8364, 0.5146], ["Nd", 0.5087, 0.9469, 0.7549], ["O", 0.793, 0.8156, 0.4532], ["Nd", 0.3126, 0.455, 0.4254], ["O", 0.6339, 0.6725, 0.3515], ["O", 0.632, 0.5046, 0.8271], ["O", 0.9585, 0.9544, 0.4228], ["O", 0.5849, 0.2905, 0.6516], ["Sc", 0.2658, 0.8535, 0.26], ["Nd", 0.8726, 0.1234, 0.9498], ["O", 0.887, 0.7826, 0.7032], ["Sc", 0.6785, 0.4896, 0.4263], ["O", 0.43, 0.7627, 0.2491]]}, "run_times": ["r²SCAN and HSE06 on the channel's crystal in our DFT code (8 atoms): 8 s on 16 vCPUs (Intel Xeon).", "melt, quench and vibrations of the glass with PET-MAD, 6 runs (100 atoms): 1,866 to 2,410 s each on 4 vCPUs (AMD EPYC).", "r²SCAN relaxation of the glass in our DFT code, 6 runs (100 atoms): 158 to 537 s each on 16 vCPUs (AMD EPYC).", "levels of the glass in our DFT code, once with HSE06 and twice with dielectric-dependent PBE0, 6 runs (100 atoms): 248 to 1,832 s each on 16 vCPUs (AMD EPYC, Intel Xeon).", "melt and quench of the insulator on the channel with PET-MAD, 10 runs (275 atoms): 833 to 2,153 s each on 16 vCPUs (AMD EPYC, Intel Xeon).", "r²SCAN relaxation of the stack in our DFT code, 10 runs (371 atoms): 246 to 1,046 s each on 16 vCPUs (AMD EPYC, Intel Xeon)."]}